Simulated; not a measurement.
{"formula": "Ba6RhI3Br2", "space_group": "C2/m", "property": "magnetic ground state among collinear orders", "method": {"name": "r²SCAN+rVV10", "program": "dft", "known_error": "On oxides and halides that come out as metals without a U in our tests, it told rightly whether a magnet has a net moment or is an antiferromagnet in 25 of 44, and gave moments to 32 of 38 that have no magnetic order. Its competing phases and elements may have used any of our builds. Put on one zero, their energies agreed within 0.13 meV per atom in nine of ten, but about one magnetic run in fifty ended in another state."}, "notes": ["The moments are spins alone, and a site's is that within a sphere whose radius is about 0.4 of its atom's shortest bond.", "A label such as Ba1 counts that element's sites, in the structure's order.", "The values with spin–orbit coupling rest on a further run, with no atom moved and the spins started along c. All the others leave it out.", "Without a U, r²SCAN+rVV10 can turn an insulating oxide or halide with moments into a metal.", "r²SCAN+rVV10 can give a metal moments that are too large, or that the real one lacks, and can choose the wrong order."], "caution": "Some of these results are doubtful; see the notes after them.", "values": {"magnetic_order": "antiferromagnetic", "kind_of_order_is_decided_in_this_method": true, "net_moment_μB_per_formula_unit": 0.0, "site_moments_μB": {"Ba1": [0.13, -0.13], "Ba2": [0.09, -0.09], "Rh": [0.24, -0.24]}, "with_spin_orbit": {"sizes_of_spin_moments_μB": {"Rh": 0.24}}, "without_it_on_the_same_k_points": {"sizes_of_spin_moments_μB": {"Rh": 0.24}}, "list_of_orders": [{"order": "the ground state's order (spins opposed in all of the Rh–Rh pairs at 8.25 Å and none at 8.53 Å)", "energy_meV_per_magnetic_atom": -59}, {"order": "spins opposed in all of the Rh–Rh pairs at 8.25 Å and all at 8.53 Å", "energy_meV_per_magnetic_atom": -46}, {"order": "spins opposed in none of the Rh–Rh pairs at 8.25 Å and all at 8.53 Å", "energy_meV_per_magnetic_atom": -41}, {"order": "spins opposed in half of the Rh–Rh pairs at 8.25 Å and none at 8.53 Å", "energy_meV_per_magnetic_atom": -36}, {"order": "parallel spins", "energy_meV_per_magnetic_atom": 0}]}, "structure": {"cell": {"a": 8.364, "b": 14.271, "c": 8.501, "beta": 108.39}, "sites": [["Ba", "4i", 0.2269, 0, 0.7732], ["Ba", "8j", 0.22, 0.1506, 0.2102], ["Rh", "2a", 0, 0, 0], ["I", "2d", 0, 0.5, 0.5], ["I", "4h", 0, 0.1842, 0.5], ["Br", "4g", 0, 0.3358, 0]], "relaxed_in": "r²SCAN+rVV10", "starting_structure": "a calculated one from the Alexandria database"}, "ground_state": {"method": "r²SCAN+rVV10", "program": "dft", "energy_above_hull_meV_per_atom": 26}, "notes_on_the_results": {"notes": ["By their coarse meshes of k-points, the list's energies can be several meV off.", "Spins are opposed in all of the Rh–Rh pairs at 8.27 Å and in none at 8.36 Å. The spins form alternating (010) layers, 7.1 Å apart.", "This is the lowest state found from seven collinear starts. The list's distances and energies, per Rh, are from rougher runs with fewer k-points, on the structure relaxed from parallel spins. With the two compared states relaxed and with the full k-points, this state lies 57 meV per Rh below parallel spins. The list leaves out further states, from −31 up."]}}